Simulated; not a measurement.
{"formula": "CrPN3", "space_group": "Amm2", "property": "band gap", "method": {"name": "HSE06, without phonons or spin–orbit coupling", "program": "dft", "known_error": "In our tests on 44 magnetic insulators of 3d metals, HSE06 missed the measured gap, mostly an edge of absorption, by 0.7 eV on average, and was usually too wide."}, "notes": ["Whether the gap is direct is judged in the zone of the magnetic cell, which is twice as large as the crystal's primitive cell and folds its bands.", "HSE06 can open a false gap in a magnetic chalcogenide, pnictide or intermetallic compound of V, Cr, Fe, Co or Ni that is really a metal, or make a real gap far too wide: in one of our tests three times the measured one.", "The remaining notes are on the crystal's structure and ground state.", "r²SCAN can give a metal moments that are too large, or that the real one lacks, and can choose the wrong order."], "caution": "The crystal's structure or ground state is in some doubt; see the notes after the results.", "values": {"band_gap_eV": 0.71, "gap_type": "indirect", "least_direct_gap_eV": 0.77}, "structure": {"cell": {"a": 2.742, "b": 5.22, "c": 8.365}, "sites": [["Cr", "2a", 0, 0, 0], ["P", "2b", 0.5, 0, 0.3422], ["N", "2a", 0, 0, 0.227], ["N", "4e", 0.5, 0.2407, 0.9447]], "relaxed_in": "r²SCAN", "starting_structure": "a calculated one from the Alexandria database"}, "ground_state": {"method": "r²SCAN", "program": "dft", "energy_above_hull_meV_per_atom": 157, "band_gap_eV": 0.0, "magnetic_order": "antiferromagnetic"}, "notes_on_the_results": {"notes": ["The structure was relaxed as a metal's, since r²SCAN leaves it no gap.", "The remaining notes are on the crystal's structure and ground state.", "Against the structure on which the magnetic orders were first compared, the lowest one's relaxation strains the crystal by up to 1.5% and shifts atoms by up to 0.05 Å."]}, "run_times": {"this_property": ["HSE06 single point with band energies, 6 runs (10 atoms, 180 k-points, spin-polarised): from 26 s (bands at 7 k-points) to 2.0 min (bands at 8 k-points) on 16 vCPUs, summing to 5.7 min.", "PBEsol+U single point, 2 runs (10 atoms, 3×3×3 k-mesh, spin-polarised): 7 to 9 s each on 4 vCPUs (Intel Xeon).", "PBEsol+U search for the lowest filling of the orbitals (10 atoms, 3×3×3 k-mesh, spin-polarised, light settings): 33 s on 4 vCPUs (Intel Xeon).", "Together these used 95 vCPU-minutes."]}}